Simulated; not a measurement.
{"formula": "Sr3CaZn8", "space_group": "R3m", "property": "electric field gradients and quadrupole couplings", "method": {"name": "r²SCAN", "program": "dft", "known_error": "In our tests on 74 crystals, 83 quadrupole couplings of various elements lay typically 10% from the measured ones, and within 25% four times in five, though small ones can be far off."}, "notes": ["The gradients are for atoms at rest. Vzz is the tensor's principal value of largest size. A coupling is the size of eQVzz/h, for the isotope's tabulated quadrupole moment Q (Stone, IAEA, INDC(NDS)-0833, 2021). A site's number counts its element's sites in the structure's order."], "caution": "Some of these results are doubtful; see the notes after them.", "values": {"sites": {"Sr1": {"Vzz_1e21_V_per_m2": null}, "Sr2": {"Vzz_1e21_V_per_m2": -0.31, "asymmetry": 0.0, "isotope": "87Sr", "quadrupole_coupling_size_MHz": 2.32, "highest_NQR_line_MHz": 0.387}, "Sr3": {"Vzz_1e21_V_per_m2": null}, "Ca": {"Vzz_1e21_V_per_m2": 0.08, "asymmetry": 0.0, "isotope": "43Ca", "quadrupole_coupling_size_MHz": 0.08, "highest_NQR_line_MHz": 0.017}, "Zn1": {"Vzz_1e21_V_per_m2": 0.91, "asymmetry": 0.0, "Vzz_axis": "along c", "isotope": "67Zn", "quadrupole_coupling_size_MHz": 2.67, "highest_NQR_line_MHz": 0.802}, "Zn2": {"Vzz_1e21_V_per_m2": 0.65, "asymmetry": 0.0, "Vzz_axis": "along c", "isotope": "67Zn", "quadrupole_coupling_size_MHz": 1.92, "highest_NQR_line_MHz": 0.575}, "Zn3": {"Vzz_1e21_V_per_m2": 0.62, "asymmetry": 0.28, "Vzz_axis": "at 42° to its shortest bond (to Zn)", "isotope": "67Zn", "quadrupole_coupling_size_MHz": 1.83, "highest_NQR_line_MHz": 0.54}, "Zn4": {"Vzz_1e21_V_per_m2": 0.94, "asymmetry": 0.15, "Vzz_axis": "at 39° to its shortest bond (to Zn)", "isotope": "67Zn", "quadrupole_coupling_size_MHz": 2.78, "highest_NQR_line_MHz": 0.831}}}, "structure": {"cell": {"a": 5.682, "c": 27.869}, "sites": [["Sr", "3a", 0, 0, 0], ["Sr", "3a", 0, 0, 0.1253], ["Sr", "3a", 0, 0, 0.5011], ["Ca", "3a", 0, 0, 0.6257], ["Zn", "3a", 0, 0, 0.3114], ["Zn", "3a", 0, 0, 0.8145], ["Zn", "9b", 0.1659, 0.8341, 0.8976], ["Zn", "9b", 0.1686, 0.8314, 0.3949]], "relaxed_in": "r²SCAN", "starting_structure": "a calculated one from the Alexandria database"}, "ground_state": {"method": "r²SCAN", "program": "dft", "energy_above_hull_meV_per_atom": 78, "magnetic_order": "none"}, "notes_on_the_results": {"notes": ["In 10²¹ V/m², Vzz comes out as +0.41 (asymmetry 0.00) at Sr1 and −0.28 (asymmetry 0.00) at Sr3. That isn't given as a value, since it changes much with the k-points.", "At Zn3, a coarser mesh of k-points changes the gradient by 10%.", "At Zn4, a coarser mesh of k-points changes the gradient by 6%.", "At Sr2 and Ca, a coarser mesh of k-points may change the gradient by up to a quarter, or by 0.04 × 10²¹ V/m² where it is small."]}, "run_times": {"this_property": ["r²SCAN single point with electric field gradients (12 atoms, 864 k-points): 24 s on 16 vCPUs (Intel Xeon).", "r²SCAN single point with electric field gradients (12 atoms, 392 k-points): 51 s on 4 vCPUs (Intel Xeon).", "Together these used 9.8 vCPU-minutes."]}}